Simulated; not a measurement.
{"material": "amorphous LaNbO₄ on 4H-SiC", "family": "amorphous insulators on GaN and silicon carbide", "design": {"channel": "4H-SiC", "host": "La", "guest": "Nb", "share": 0.5, "nitrogen": 0}, "what": "one periodic stack of amorphous LaNbO₄ and 4H-SiC(0001), with two interfaces", "formula": "La15Nb15C120H24O72Si120", "method": "Quenched from the melt with the learned potential PET-MAD, and partly relaxed in r²SCAN with the channel's inner planes held. The barriers use this stack's line-up, HSE06 edges for the channel, and dielectric-dependent PBE0 edges for the vibrating glass. The channel is two mirrored halves, whose backs are capped with hydrogen and face each other across a gap.", "check_against_measurements": {"summary": "Barriers for holes were compared with 18 photoemission values from three groups, mostly of simple oxides on GaN. A change of insulator within one group's values was 0.63 eV off, against 1.03 eV for predicting no change, but among the metal oxides alone it was hardly better than predicting no change. Barriers for electrons failed the same check (1.6 eV off, no better than no change), and oxynitrides, the interface's own dipole and the other properties are unchecked.", "properties": {"barrier for holes": {"bar": "missed, with an error in a change of 0.63 eV, where 0.5 was allowed and predicting no change gives 1.03", "least_change_taken_as_resolved": "0.65 eV"}}, "failed": {"barrier for electrons": "an error in a change of 1.63 eV, against a bar of 0.50 and 1.60 for predicting no change"}}, "known_limit": "Against 12 measured cases on GaN and SiC, ten of this method's conduction edges were within about 0.8 eV, as often high as low. MgO's was about 3 eV too low, and that of an oxide of Al and Ti 1.5 eV too high. So a change in the barrier for electrons between insulators was no better than predicting none.", "caveats": ["By our own rule, a cell is partly crystallised if its cations' strongest Bragg peak is over half a perfect crystal's. Glassy ones have 0.15 to 0.4 of it, and some lie between.", "The hybrid's gaps of these glasses can miss those of real films by about 2 eV either way. Silica's is 9.9 eV against a measured 8.9 (Afanas'ev and Stesmans, 2000), and MgO's barriers on GaN are 2.3 eV for holes and 0.1 for electrons, against a measured 1.2 and 2.8 (Supardan and colleagues, 2019)."], "quench_ps": 13.8, "partly_crystallised": false, "strongest_bragg_peak_of_the_cations": 0.346, "barriers_ev": {"electrons": 0.093, "holes": 2.132}, "r2scan_gap_at_one_k_point_ev": 1.084, "largest_force_left_ev_angstrom": 0.156, "structure_from_learned_potential": {"lattice_angstrom": [[9.228, 5.328, 0.0], [-9.228, 5.328, 0.0], [0.0, 0.0, 45.707]], "sites_fractional": [["Si", 0.9944, 0.5021, 0.5997], ["Si", 0.162, 0.835, 0.5999], ["Si", 0.9943, 0.0006, 0.6001], ["Si", 0.1679, 0.3384, 0.6008], ["Si", 0.3309, 0.6676, 0.5995], ["Si", 0.3333, 0.1698, 0.6012], ["Si", 0.4977, 0.5056, 0.5989], ["Si", 0.6656, 0.8391, 0.6001], ["Si", 0.4949, 0.0004, 0.6001], ["Si", 0.6657, 0.3359, 0.5957], ["Si", 0.8315, 0.6692, 0.5988], ["Si", 0.8302, 0.167, 0.6013], ["C", 0.164, 0.6682, 0.5861], ["C", 0.3297, 0.0022, 0.5861], ["C", 0.1656, 0.1694, 0.587], ["C", 0.3313, 0.5022, 0.5852], ["C", 0.4972, 0.8346, 0.5858], ["C", 0.4976, 0.3369, 0.5857], ["C", 0.6651, 0.6708, 0.586], ["C", 0.8307, 0.0031, 0.5855], ["C", 0.6642, 0.1669, 0.5859], ["C", 0.8311, 0.5027, 0.5843], ["C", 0.9975, 0.8355, 0.5854], ["C", 0.9983, 0.335, 0.587], ["Si", 0.1664, 0.667, 0.5448], ["Si", 0.3322, 0.0002, 0.5449], ["Si", 0.1664, 0.167, 0.5453], ["Si", 0.3327, 0.5002, 0.5444], ["Si", 0.4995, 0.8335, 0.5448], ["Si", 0.4995, 0.3336, 0.5443], ["Si", 0.6665, 0.6678, 0.5446], ["Si", 0.8329, 0.0007, 0.5447], ["Si", 0.6665, 0.1664, 0.5445], ["Si", 0.8331, 0.5003, 0.5437], ["Si", 0.9998, 0.834, 0.5445], ["Si", 0.9999, 0.3332, 0.5453], ["C", 0.1667, 0.5, 0.5308], ["C", 0.3333, 0.8333, 0.5308], ["C", 0.1667, 1.0, 0.5308], ["C", 0.3333, 0.3333, 0.5308], ["C", 0.5, 0.6667, 0.5308], ["C", 0.5, 0.1667, 0.5308], ["C", 0.6667, 0.5, 0.5308], ["C", 0.8333, 0.8333, 0.5308], ["C", 0.6667, 1.0, 0.5308], ["C", 0.8333, 0.3333, 0.5308], ["C", 0.0, 0.6667, 0.5308], ["C", 0.0, 0.1667, 0.5308], ["Si", 0.1667, 0.5, 0.4894], ["Si", 0.3333, 0.8333, 0.4894], ["Si", 0.1667, 1.0, 0.4894], ["Si", 0.3333, 0.3333, 0.4894], ["Si", 0.5, 0.6667, 0.4894], ["Si", 0.5, 0.1667, 0.4894], ["Si", 0.6667, 0.5, 0.4894], ["Si", 0.8333, 0.8333, 0.4894], ["Si", 0.6667, 1.0, 0.4894], ["Si", 0.8333, 0.3333, 0.4894], ["Si", 0.0, 0.6667, 0.4894], ["Si", 0.0, 0.1667, 0.4894], ["C", 0.1667, 0.6667, 0.4756], ["C", 0.3333, 0.0, 0.4756], ["C", 0.1667, 0.1667, 0.4756], ["C", 0.3333, 0.5, 0.4756], ["C", 0.5, 0.8333, 0.4756], ["C", 0.5, 0.3333, 0.4756], ["C", 0.6667, 0.6667, 0.4756], ["C", 0.8333, 0.0, 0.4756], ["C", 0.6667, 0.1667, 0.4756], ["C", 0.8333, 0.5, 0.4756], ["C", 0.0, 0.8333, 0.4756], ["C", 0.0, 0.3333, 0.4756], ["Si", 0.1667, 0.6667, 0.4343], ["Si", 0.3333, 0.0, 0.4343], ["Si", 0.1667, 0.1667, 0.4343], ["Si", 0.3333, 0.5, 0.4343], ["Si", 0.5, 0.8333, 0.4343], ["Si", 0.5, 0.3333, 0.4343], ["Si", 0.6667, 0.6667, 0.4343], ["Si", 0.8333, 0.0, 0.4343], ["Si", 0.6667, 0.1667, 0.4343], ["Si", 0.8333, 0.5, 0.4343], ["Si", 0.0, 0.8333, 0.4343], ["Si", 0.0, 0.3333, 0.4343], ["C", 1.0, 0.5, 0.4207], ["C", 0.1667, 0.8333, 0.4207], ["C", 0.0, 0.0, 0.4207], ["C", 0.1667, 0.3333, 0.4207], ["C", 0.3333, 0.6667, 0.4207], ["C", 0.3333, 0.1667, 0.4207], ["C", 0.5, 0.5, 0.4207], ["C", 0.6667, 0.8333, 0.4207], ["C", 0.5, 1.0, 0.4207], ["C", 0.6667, 0.3333, 0.4207], ["C", 0.8333, 0.6667, 0.4207], ["C", 0.8333, 0.1667, 0.4207], ["Si", 1.0, 0.5, 0.3792], ["Si", 0.1667, 0.8333, 0.3792], ["Si", 0.0, 0.0, 0.3792], ["Si", 0.1667, 0.3333, 0.3792], ["Si", 0.3333, 0.6667, 0.3792], ["Si", 0.3333, 0.1667, 0.3792], ["Si", 0.5, 0.5, 0.3792], ["Si", 0.6667, 0.8333, 0.3792], ["Si", 0.5, 1.0, 0.3792], ["Si", 0.6667, 0.3333, 0.3792], ["Si", 0.8333, 0.6667, 0.3792], ["Si", 0.8333, 0.1667, 0.3792], ["C", 0.1667, 0.6667, 0.3654], ["C", 0.3333, 0.0, 0.3654], ["C", 0.1667, 0.1667, 0.3654], ["C", 0.3333, 0.5, 0.3654], ["C", 0.5, 0.8333, 0.3654], ["C", 0.5, 0.3333, 0.3654], ["C", 0.6667, 0.6667, 0.3654], ["C", 0.8333, 0.0, 0.3654], ["C", 0.6667, 0.1667, 0.3654], ["C", 0.8333, 0.5, 0.3654], ["C", 0.0, 0.8333, 0.3654], ["C", 0.0, 0.3333, 0.3654], ["H", 0.1667, 0.6667, 0.342], ["H", 0.3333, 0.0, 0.342], ["H", 0.1667, 0.1667, 0.342], ["H", 0.3333, 0.5, 0.342], ["H", 0.5, 0.8333, 0.342], ["H", 0.5, 0.3333, 0.342], ["H", 0.6667, 0.6667, 0.342], ["H", 0.8333, 0.0, 0.342], ["H", 0.6667, 0.1667, 0.342], ["H", 0.8333, 0.5, 0.342], ["H", 0.0, 0.8333, 0.342], ["H", 0.0, 0.3333, 0.342], ["Si", 0.9959, 0.4983, 0.9999], ["Si", 0.1707, 0.8308, 0.9998], ["Si", 0.0019, 0.0041, 0.9989], ["Si", 0.1688, 0.3377, 0.9987], ["Si", 0.3404, 0.6719, 0.0], ["Si", 0.3341, 0.1685, 0.999], ["Si", 0.5049, 0.5055, 0.0005], ["Si", 0.6698, 0.8366, 0.0003], ["Si", 0.5039, 0.0026, 0.0001], ["Si", 0.6669, 0.3367, 0.0008], ["Si", 0.8352, 0.6701, 0.9998], ["Si", 0.8332, 0.1699, 0.0006], ["C", 0.1678, 0.6637, 0.0134], ["C", 0.3354, 0.0014, 0.0128], ["C", 0.1679, 0.1699, 0.0128], ["C", 0.3359, 0.5027, 0.0133], ["C", 0.5042, 0.8369, 0.0142], ["C", 0.4998, 0.3355, 0.0136], ["C", 0.6706, 0.671, 0.014], ["C", 0.8352, 0.0025, 0.0135], ["C", 0.667, 0.1699, 0.014], ["C", 0.8339, 0.5036, 0.014], ["C", 0.0033, 0.8361, 0.0126], ["C", 0.0017, 0.3355, 0.0134], ["Si", 0.1667, 0.6658, 0.0549], ["Si", 0.3337, 0.0004, 0.0547], ["Si", 0.1667, 0.1673, 0.0545], ["Si", 0.3334, 0.5001, 0.0548], ["Si", 0.5008, 0.8339, 0.0553], ["Si", 0.4996, 0.3334, 0.055], ["Si", 0.6675, 0.6675, 0.0553], ["Si", 0.8337, 0.0003, 0.0549], ["Si", 0.6664, 0.1671, 0.0552], ["Si", 0.8336, 0.5009, 0.0552], ["Si", 0.0006, 0.834, 0.0546], ["Si", 0.0007, 0.3339, 0.0549], ["C", 0.1667, 0.5, 0.0687], ["C", 0.3333, 0.8333, 0.0687], ["C", 0.1667, 1.0, 0.0687], ["C", 0.3333, 0.3333, 0.0687], ["C", 0.5, 0.6667, 0.0687], ["C", 0.5, 0.1667, 0.0687], ["C", 0.6667, 0.5, 0.0687], ["C", 0.8333, 0.8333, 0.0687], ["C", 0.6667, 1.0, 0.0687], ["C", 0.8333, 0.3333, 0.0687], ["C", 0.0, 0.6667, 0.0687], ["C", 0.0, 0.1667, 0.0687], ["Si", 0.1667, 0.5, 0.1102], ["Si", 0.3333, 0.8333, 0.1102], ["Si", 0.1667, 1.0, 0.1102], ["Si", 0.3333, 0.3333, 0.1102], ["Si", 0.5, 0.6667, 0.1102], ["Si", 0.5, 0.1667, 0.1102], ["Si", 0.6667, 0.5, 0.1102], ["Si", 0.8333, 0.8333, 0.1102], ["Si", 0.6667, 1.0, 0.1102], ["Si", 0.8333, 0.3333, 0.1102], ["Si", 0.0, 0.6667, 0.1102], ["Si", 0.0, 0.1667, 0.1102], ["C", 0.1667, 0.6667, 0.124], ["C", 0.3333, 0.0, 0.124], ["C", 0.1667, 0.1667, 0.124], ["C", 0.3333, 0.5, 0.124], ["C", 0.5, 0.8333, 0.124], ["C", 0.5, 0.3333, 0.124], ["C", 0.6667, 0.6667, 0.124], ["C", 0.8333, 0.0, 0.124], ["C", 0.6667, 0.1667, 0.124], ["C", 0.8333, 0.5, 0.124], ["C", 0.0, 0.8333, 0.124], ["C", 0.0, 0.3333, 0.124], ["Si", 0.1667, 0.6667, 0.1653], ["Si", 0.3333, 0.0, 0.1653], ["Si", 0.1667, 0.1667, 0.1653], ["Si", 0.3333, 0.5, 0.1653], ["Si", 0.5, 0.8333, 0.1653], ["Si", 0.5, 0.3333, 0.1653], ["Si", 0.6667, 0.6667, 0.1653], ["Si", 0.8333, 0.0, 0.1653], ["Si", 0.6667, 0.1667, 0.1653], ["Si", 0.8333, 0.5, 0.1653], ["Si", 0.0, 0.8333, 0.1653], ["Si", 0.0, 0.3333, 0.1653], ["C", 1.0, 0.5, 0.1789], ["C", 0.1667, 0.8333, 0.1789], ["C", 0.0, 0.0, 0.1789], ["C", 0.1667, 0.3333, 0.1789], ["C", 0.3333, 0.6667, 0.1789], ["C", 0.3333, 0.1667, 0.1789], ["C", 0.5, 0.5, 0.1789], ["C", 0.6667, 0.8333, 0.1789], ["C", 0.5, 1.0, 0.1789], ["C", 0.6667, 0.3333, 0.1789], ["C", 0.8333, 0.6667, 0.1789], ["C", 0.8333, 0.1667, 0.1789], ["Si", 1.0, 0.5, 0.2203], ["Si", 0.1667, 0.8333, 0.2203], ["Si", 0.0, 0.0, 0.2203], ["Si", 0.1667, 0.3333, 0.2203], ["Si", 0.3333, 0.6667, 0.2203], ["Si", 0.3333, 0.1667, 0.2203], ["Si", 0.5, 0.5, 0.2203], ["Si", 0.6667, 0.8333, 0.2203], ["Si", 0.5, 1.0, 0.2203], ["Si", 0.6667, 0.3333, 0.2203], ["Si", 0.8333, 0.6667, 0.2203], ["Si", 0.8333, 0.1667, 0.2203], ["C", 0.1667, 0.6667, 0.2341], ["C", 0.3333, 0.0, 0.2341], ["C", 0.1667, 0.1667, 0.2341], ["C", 0.3333, 0.5, 0.2341], ["C", 0.5, 0.8333, 0.2341], ["C", 0.5, 0.3333, 0.2341], ["C", 0.6667, 0.6667, 0.2341], ["C", 0.8333, 0.0, 0.2341], ["C", 0.6667, 0.1667, 0.2341], ["C", 0.8333, 0.5, 0.2341], ["C", 0.0, 0.8333, 0.2341], ["C", 0.0, 0.3333, 0.2341], ["H", 0.1667, 0.6667, 0.2576], ["H", 0.3333, 0.0, 0.2576], ["H", 0.1667, 0.1667, 0.2576], ["H", 0.3333, 0.5, 0.2576], ["H", 0.5, 0.8333, 0.2576], ["H", 0.5, 0.3333, 0.2576], ["H", 0.6667, 0.6667, 0.2576], ["H", 0.8333, 0.0, 0.2576], ["H", 0.6667, 0.1667, 0.2576], ["H", 0.8333, 0.5, 0.2576], ["H", 0.0, 0.8333, 0.2576], ["H", 0.0, 0.3333, 0.2576], ["Nb", 0.9772, 0.701, 0.6666], ["O", 0.2606, 0.614, 0.7498], ["Nb", 0.3565, 0.5247, 0.6651], ["O", 0.4457, 0.4995, 0.8123], ["O", 0.3981, 0.1804, 0.8546], ["O", 0.8429, 0.7686, 0.8325], ["La", 0.3516, 0.3433, 0.933], ["O", 0.3535, 0.831, 0.9143], ["O", 0.1004, 0.642, 0.682], ["O", 0.1674, 0.8193, 0.7864], ["Nb", 0.0565, 0.3765, 0.8653], ["Nb", 0.2013, 0.0106, 0.7444], ["O", 0.0992, 0.3512, 0.9043], ["O", 0.829, 0.1729, 0.9654], ["La", 0.802, 0.9431, 0.8539], ["La", 0.9729, 0.3642, 0.6733], ["O", 0.8325, 0.661, 0.6339], ["O", 0.1813, 0.3929, 0.8339], ["O", 0.576, 0.7278, 0.842], ["Nb", 0.6624, 0.6008, 0.8221], ["O", 0.7473, 0.2964, 0.6921], ["Nb", 0.2162, 0.0602, 0.8702], ["O", 0.6752, 0.3501, 0.9651], ["La", 0.6001, 0.3791, 0.664], ["O", 0.2, 0.4038, 0.6911], ["O", 0.0041, 0.5357, 0.7915], ["La", 0.7975, 0.7081, 0.731], ["O", 0.9978, 0.0057, 0.9628], ["O", 0.331, 0.6582, 0.6353], ["O", 0.974, 0.489, 0.9637], ["Nb", 0.6101, 0.1936, 0.7221], ["O", 0.6545, 0.3595, 0.7459], ["O", 0.0131, 0.9078, 0.7537], ["O", 0.6694, 0.832, 0.9634], ["O", 0.8473, 0.2706, 0.7578], ["O", 0.2141, 0.157, 0.7204], ["O", 0.8247, 0.061, 0.8097], ["O", 0.4541, 0.4483, 0.6885], ["O", 0.3018, 0.7056, 0.8192], ["O", 0.9726, 0.5033, 0.6345], ["Nb", 0.8091, 0.4653, 0.9347], ["O", 0.7893, 0.962, 0.7506], ["O", 0.4861, 0.9961, 0.635], ["O", 0.1546, 0.8674, 0.8722], ["O", 0.7807, 0.3252, 0.9086], ["O", 0.1517, 0.8288, 0.6356], ["La", 0.9139, 0.1232, 0.9285], ["O", 0.5577, 0.0416, 0.7475], ["O", 0.8039, 0.5826, 0.6877], ["O", 0.9765, 0.6209, 0.9161], ["O", 0.8221, 0.1626, 0.6366], ["O", 0.4923, 0.5082, 0.6346], ["O", 0.3197, 0.138, 0.7735], ["La", 0.3422, 0.8628, 0.6715], ["Nb", 0.8099, 0.417, 0.7761], ["O", 0.7237, 0.3125, 0.8089], ["O", 0.1748, 0.3483, 0.9624], ["O", 0.8291, 0.6709, 0.9629], ["La", 0.6951, 0.2869, 0.8595], ["O", 0.6067, 0.9947, 0.6905], ["O", 0.4084, 0.6839, 0.6889], ["La", 0.0564, 0.7079, 0.829], ["O", 0.242, 0.8592, 0.73], ["La", 0.3284, 0.4233, 0.7352], ["Nb", 0.5147, 0.8714, 0.9341], ["O", 0.9826, 0.9971, 0.6351], ["O", 0.6658, 0.9841, 0.9083], ["O", 0.181, 0.1146, 0.9064], ["O", 0.8243, 0.8319, 0.9109], ["O", 0.5502, 0.6183, 0.7433], ["La", 0.1792, 0.5894, 0.9296], ["O", 0.5154, 0.9951, 0.9642], ["O", 0.2674, 0.5815, 0.8741], ["O", 0.1739, 0.8136, 0.9646], ["O", 0.5134, 0.6794, 0.9177], ["O", 0.4553, 0.1579, 0.699], ["O", 0.0899, 0.0757, 0.8446], ["O", 0.6681, 0.8523, 0.6355], ["Nb", 0.3632, 0.6051, 0.8387], ["O", 0.0416, 0.8698, 0.6877], ["O", 0.9636, 0.4799, 0.8571], ["O", 0.744, 0.5688, 0.7884], ["La", 0.0595, 0.8639, 0.9312], ["O", 0.183, 0.3554, 0.6368], ["O", 0.9457, 0.5899, 0.7421], ["Nb", 0.7509, 0.9751, 0.6704], ["La", 0.537, 0.8235, 0.7331], ["O", 0.3601, 0.6892, 0.9642], ["O", 0.6596, 0.4791, 0.8493], ["La", 0.2637, 0.2447, 0.8087], ["O", 0.5178, 0.5202, 0.9647], ["O", 0.0926, 0.223, 0.7725], ["O", 0.6632, 0.513, 0.9177], ["O", 0.3348, 0.1756, 0.9633], ["O", 0.3485, 0.185, 0.6366], ["O", 0.7283, 0.8292, 0.6951], ["La", 0.1487, 0.1267, 0.6704], ["Nb", 0.1359, 0.6864, 0.7566], ["O", 0.9281, 0.1225, 0.6853], ["Nb", 0.8881, 0.1251, 0.7724], ["Nb", 0.6754, 0.6857, 0.934], ["O", 0.8844, 0.1975, 0.8641]]}, "structure_after_r2scan": {"lattice_angstrom": [[9.228, 5.328, 0.0], [-9.228, 5.328, 0.0], [0.0, 0.0, 45.707]], "sites_fractional": [["Si", 0.9949, 0.4977, 0.6], ["Si", 0.1635, 0.8307, 0.5995], ["Si", 0.9925, 0.995, 0.6011], ["Si", 0.1676, 0.3344, 0.6006], ["Si", 0.3311, 0.6633, 0.5997], ["Si", 0.3339, 0.1651, 0.6013], ["Si", 0.4987, 0.5047, 0.5986], ["Si", 0.6651, 0.8354, 0.6], ["Si", 0.4944, 0.9963, 0.6004], ["Si", 0.6663, 0.3316, 0.5901], ["Si", 0.8315, 0.6664, 0.5999], ["Si", 0.8332, 0.1639, 0.6013], ["C", 0.164, 0.6639, 0.5863], ["C", 0.3305, 0.999, 0.5861], ["C", 0.1649, 0.1647, 0.5877], ["C", 0.3315, 0.4985, 0.5852], ["C", 0.4971, 0.8314, 0.5861], ["C", 0.499, 0.3345, 0.5861], ["C", 0.6666, 0.6684, 0.5861], ["C", 0.8311, 0.9997, 0.5857], ["C", 0.6652, 0.1635, 0.5862], ["C", 0.8317, 0.5005, 0.5846], ["C", 0.9974, 0.8317, 0.5861], ["C", 0.9989, 0.3324, 0.587], ["Si", 0.1666, 0.6659, 0.5449], ["Si", 0.3319, 0.9991, 0.545], ["Si", 0.1657, 0.1654, 0.5456], ["Si", 0.3328, 0.5001, 0.5444], ["Si", 0.499, 0.8326, 0.5449], ["Si", 0.4991, 0.3335, 0.5436], ["Si", 0.667, 0.6679, 0.5447], ["Si", 0.8335, 0.0001, 0.5449], ["Si", 0.6667, 0.165, 0.5439], ["Si", 0.8339, 0.5009, 0.5433], ["Si", 0.9994, 0.8335, 0.5449], ["Si", 0.0005, 0.3329, 0.5452], ["C", 0.1667, 0.5, 0.5308], ["C", 0.3333, 0.8333, 0.5308], ["C", 0.1667, 1.0, 0.5308], ["C", 0.3333, 0.3333, 0.5308], ["C", 0.5, 0.6667, 0.5308], ["C", 0.5, 0.1667, 0.5308], ["C", 0.6667, 0.5, 0.5308], ["C", 0.8333, 0.8333, 0.5308], ["C", 0.6667, 1.0, 0.5308], ["C", 0.8333, 0.3333, 0.5308], ["C", 0.0, 0.6667, 0.5308], ["C", 0.0, 0.1667, 0.5308], ["Si", 0.1667, 0.5, 0.4894], ["Si", 0.3333, 0.8333, 0.4894], ["Si", 0.1667, 1.0, 0.4894], ["Si", 0.3333, 0.3333, 0.4894], ["Si", 0.5, 0.6667, 0.4894], ["Si", 0.5, 0.1667, 0.4894], ["Si", 0.6667, 0.5, 0.4894], ["Si", 0.8333, 0.8333, 0.4894], ["Si", 0.6667, 1.0, 0.4894], ["Si", 0.8333, 0.3333, 0.4894], ["Si", 0.0, 0.6667, 0.4894], ["Si", 0.0, 0.1667, 0.4894], ["C", 0.1667, 0.6667, 0.4756], ["C", 0.3333, 0.0, 0.4756], ["C", 0.1667, 0.1667, 0.4756], ["C", 0.3333, 0.5, 0.4756], ["C", 0.5, 0.8333, 0.4756], ["C", 0.5, 0.3333, 0.4756], ["C", 0.6667, 0.6667, 0.4756], ["C", 0.8333, 0.0, 0.4756], ["C", 0.6667, 0.1667, 0.4756], ["C", 0.8333, 0.5, 0.4756], ["C", 0.0, 0.8333, 0.4756], ["C", 0.0, 0.3333, 0.4756], ["Si", 0.1667, 0.6667, 0.4343], ["Si", 0.3333, 0.0, 0.4343], ["Si", 0.1667, 0.1667, 0.4343], ["Si", 0.3333, 0.5, 0.4343], ["Si", 0.5, 0.8333, 0.4343], ["Si", 0.5, 0.3333, 0.4343], ["Si", 0.6667, 0.6667, 0.4343], ["Si", 0.8333, 0.0, 0.4343], ["Si", 0.6667, 0.1667, 0.4343], ["Si", 0.8333, 0.5, 0.4343], ["Si", 0.0, 0.8333, 0.4343], ["Si", 0.0, 0.3333, 0.4343], ["C", 1.0, 0.5, 0.4207], ["C", 0.1667, 0.8333, 0.4207], ["C", 0.0, 0.0, 0.4207], ["C", 0.1667, 0.3333, 0.4207], ["C", 0.3333, 0.6667, 0.4207], ["C", 0.3333, 0.1667, 0.4207], ["C", 0.5, 0.5, 0.4207], ["C", 0.6667, 0.8333, 0.4207], ["C", 0.5, 1.0, 0.4207], ["C", 0.6667, 0.3333, 0.4207], ["C", 0.8333, 0.6667, 0.4207], ["C", 0.8333, 0.1667, 0.4207], ["Si", 1.0, 0.5, 0.3792], ["Si", 0.1667, 0.8333, 0.3792], ["Si", 0.0, 0.0, 0.3792], ["Si", 0.1667, 0.3333, 0.3792], ["Si", 0.3333, 0.6667, 0.3792], ["Si", 0.3333, 0.1667, 0.3792], ["Si", 0.5, 0.5, 0.3792], ["Si", 0.6667, 0.8333, 0.3792], ["Si", 0.5, 1.0, 0.3792], ["Si", 0.6667, 0.3333, 0.3792], ["Si", 0.8333, 0.6667, 0.3792], ["Si", 0.8333, 0.1667, 0.3792], ["C", 0.1667, 0.6667, 0.3654], ["C", 0.3333, 0.0, 0.3654], ["C", 0.1667, 0.1667, 0.3654], ["C", 0.3333, 0.5, 0.3654], ["C", 0.5, 0.8333, 0.3654], ["C", 0.5, 0.3333, 0.3654], ["C", 0.6667, 0.6667, 0.3654], ["C", 0.8333, 0.0, 0.3654], ["C", 0.6667, 0.1667, 0.3654], ["C", 0.8333, 0.5, 0.3654], ["C", 0.0, 0.8333, 0.3654], ["C", 0.0, 0.3333, 0.3654], ["H", 0.1667, 0.6667, 0.342], ["H", 0.3333, 0.0, 0.342], ["H", 0.1667, 0.1667, 0.342], ["H", 0.3333, 0.5, 0.342], ["H", 0.5, 0.8333, 0.342], ["H", 0.5, 0.3333, 0.342], ["H", 0.6667, 0.6667, 0.342], ["H", 0.8333, 0.0, 0.342], ["H", 0.6667, 0.1667, 0.342], ["H", 0.8333, 0.5, 0.342], ["H", 0.0, 0.8333, 0.342], ["H", 0.0, 0.3333, 0.342], ["Si", 0.9952, 0.4963, 0.0002], ["Si", 0.1692, 0.8299, 0.0007], ["Si", 0.0023, 0.002, 0.9987], ["Si", 0.17, 0.3373, 0.9994], ["Si", 0.3372, 0.6681, 0.0004], ["Si", 0.3335, 0.1662, 0.9998], ["Si", 0.5039, 0.5033, 0.0003], ["Si", 0.669, 0.8352, 0.0001], ["Si", 0.5015, 0.9996, 0.0001], ["Si", 0.6667, 0.3344, 0.0007], ["Si", 0.8345, 0.6684, 0.9999], ["Si", 0.8336, 0.1685, 0.0005], ["C", 0.1664, 0.6621, 0.0137], ["C", 0.3348, 0.9998, 0.0135], ["C", 0.1672, 0.1682, 0.0131], ["C", 0.3366, 0.5017, 0.0138], ["C", 0.5027, 0.8344, 0.014], ["C", 0.5002, 0.3342, 0.0136], ["C", 0.6695, 0.6695, 0.0138], ["C", 0.8351, 0.0009, 0.0132], ["C", 0.6662, 0.1674, 0.0138], ["C", 0.833, 0.5018, 0.014], ["C", 0.002, 0.8344, 0.013], ["C", 0.0016, 0.334, 0.0137], ["Si", 0.1663, 0.6651, 0.055], ["Si", 0.3337, 0.0001, 0.0549], ["Si", 0.1663, 0.1668, 0.0546], ["Si", 0.3337, 0.5001, 0.055], ["Si", 0.5006, 0.8334, 0.0551], ["Si", 0.4998, 0.3334, 0.0549], ["Si", 0.6672, 0.6672, 0.0551], ["Si", 0.8337, 1.0, 0.0547], ["Si", 0.6662, 0.1666, 0.055], ["Si", 0.8334, 0.5006, 0.0552], ["Si", 0.0001, 0.8336, 0.0547], ["Si", 0.0006, 0.3335, 0.0549], ["C", 0.1667, 0.5, 0.0687], ["C", 0.3333, 0.8333, 0.0687], ["C", 0.1667, 1.0, 0.0687], ["C", 0.3333, 0.3333, 0.0687], ["C", 0.5, 0.6667, 0.0687], ["C", 0.5, 0.1667, 0.0687], ["C", 0.6667, 0.5, 0.0687], ["C", 0.8333, 0.8333, 0.0687], ["C", 0.6667, 1.0, 0.0687], ["C", 0.8333, 0.3333, 0.0687], ["C", 0.0, 0.6667, 0.0687], ["C", 0.0, 0.1667, 0.0687], ["Si", 0.1667, 0.5, 0.1102], ["Si", 0.3333, 0.8333, 0.1102], ["Si", 0.1667, 1.0, 0.1102], ["Si", 0.3333, 0.3333, 0.1102], ["Si", 0.5, 0.6667, 0.1102], ["Si", 0.5, 0.1667, 0.1102], ["Si", 0.6667, 0.5, 0.1102], ["Si", 0.8333, 0.8333, 0.1102], ["Si", 0.6667, 1.0, 0.1102], ["Si", 0.8333, 0.3333, 0.1102], ["Si", 0.0, 0.6667, 0.1102], ["Si", 0.0, 0.1667, 0.1102], ["C", 0.1667, 0.6667, 0.124], ["C", 0.3333, 0.0, 0.124], ["C", 0.1667, 0.1667, 0.124], ["C", 0.3333, 0.5, 0.124], ["C", 0.5, 0.8333, 0.124], ["C", 0.5, 0.3333, 0.124], ["C", 0.6667, 0.6667, 0.124], ["C", 0.8333, 0.0, 0.124], ["C", 0.6667, 0.1667, 0.124], ["C", 0.8333, 0.5, 0.124], ["C", 0.0, 0.8333, 0.124], ["C", 0.0, 0.3333, 0.124], ["Si", 0.1667, 0.6667, 0.1653], ["Si", 0.3333, 0.0, 0.1653], ["Si", 0.1667, 0.1667, 0.1653], ["Si", 0.3333, 0.5, 0.1653], ["Si", 0.5, 0.8333, 0.1653], ["Si", 0.5, 0.3333, 0.1653], ["Si", 0.6667, 0.6667, 0.1653], ["Si", 0.8333, 0.0, 0.1653], ["Si", 0.6667, 0.1667, 0.1653], ["Si", 0.8333, 0.5, 0.1653], ["Si", 0.0, 0.8333, 0.1653], ["Si", 0.0, 0.3333, 0.1653], ["C", 1.0, 0.5, 0.1789], ["C", 0.1667, 0.8333, 0.1789], ["C", 0.0, 0.0, 0.1789], ["C", 0.1667, 0.3333, 0.1789], ["C", 0.3333, 0.6667, 0.1789], ["C", 0.3333, 0.1667, 0.1789], ["C", 0.5, 0.5, 0.1789], ["C", 0.6667, 0.8333, 0.1789], ["C", 0.5, 1.0, 0.1789], ["C", 0.6667, 0.3333, 0.1789], ["C", 0.8333, 0.6667, 0.1789], ["C", 0.8333, 0.1667, 0.1789], ["Si", 1.0, 0.5, 0.2203], ["Si", 0.1667, 0.8333, 0.2203], ["Si", 0.0, 0.0, 0.2203], ["Si", 0.1667, 0.3333, 0.2203], ["Si", 0.3333, 0.6667, 0.2203], ["Si", 0.3333, 0.1667, 0.2203], ["Si", 0.5, 0.5, 0.2203], ["Si", 0.6667, 0.8333, 0.2203], ["Si", 0.5, 1.0, 0.2203], ["Si", 0.6667, 0.3333, 0.2203], ["Si", 0.8333, 0.6667, 0.2203], ["Si", 0.8333, 0.1667, 0.2203], ["C", 0.1667, 0.6667, 0.2341], ["C", 0.3333, 0.0, 0.2341], ["C", 0.1667, 0.1667, 0.2341], ["C", 0.3333, 0.5, 0.2341], ["C", 0.5, 0.8333, 0.2341], ["C", 0.5, 0.3333, 0.2341], ["C", 0.6667, 0.6667, 0.2341], ["C", 0.8333, 0.0, 0.2341], ["C", 0.6667, 0.1667, 0.2341], ["C", 0.8333, 0.5, 0.2341], ["C", 0.0, 0.8333, 0.2341], ["C", 0.0, 0.3333, 0.2341], ["H", 0.1667, 0.6667, 0.2576], ["H", 0.3333, 0.0, 0.2576], ["H", 0.1667, 0.1667, 0.2576], ["H", 0.3333, 0.5, 0.2576], ["H", 0.5, 0.8333, 0.2576], ["H", 0.5, 0.3333, 0.2576], ["H", 0.6667, 0.6667, 0.2576], ["H", 0.8333, 0.0, 0.2576], ["H", 0.6667, 0.1667, 0.2576], ["H", 0.8333, 0.5, 0.2576], ["H", 0.0, 0.8333, 0.2576], ["H", 0.0, 0.3333, 0.2576], ["Nb", 0.0, 0.7006, 0.6667], ["O", 0.2798, 0.5819, 0.752], ["Nb", 0.3538, 0.5109, 0.6646], ["O", 0.4771, 0.4334, 0.8148], ["O", 0.4371, 0.1113, 0.851], ["O", 0.8798, 0.7073, 0.8327], ["La", 0.3432, 0.3242, 0.9327], ["O", 0.3294, 0.7991, 0.915], ["O", 0.109, 0.6265, 0.6809], ["O", 0.2039, 0.7726, 0.791], ["Nb", 0.0893, 0.3098, 0.8675], ["Nb", 0.2338, 0.9866, 0.735], ["O", 0.1072, 0.2985, 0.9085], ["O", 0.8302, 0.1721, 0.9654], ["La", 0.8445, 0.8844, 0.8525], ["La", 0.9667, 0.3475, 0.6731], ["O", 0.8307, 0.6493, 0.6354], ["O", 0.2144, 0.3281, 0.8353], ["O", 0.6124, 0.6615, 0.8446], ["Nb", 0.6939, 0.5381, 0.8243], ["O", 0.7252, 0.2737, 0.6873], ["Nb", 0.2572, 0.0135, 0.8694], ["O", 0.6754, 0.3451, 0.9649], ["La", 0.6293, 0.4107, 0.663], ["O", 0.2, 0.3934, 0.6913], ["O", 0.0273, 0.4903, 0.7923], ["La", 0.8147, 0.6658, 0.7378], ["O", 0.0, 0.999, 0.9626], ["O", 0.3302, 0.649, 0.6356], ["O", 0.9737, 0.4845, 0.964], ["Nb", 0.6145, 0.1482, 0.7196], ["O", 0.6832, 0.3107, 0.745], ["O", 0.0611, 0.8504, 0.7506], ["O", 0.6684, 0.8313, 0.963], ["O", 0.8938, 0.2316, 0.7586], ["O", 0.2123, 0.1399, 0.7192], ["O", 0.8322, 0.0097, 0.8116], ["O", 0.4464, 0.4182, 0.6866], ["O", 0.3311, 0.6419, 0.8259], ["O", 0.9653, 0.4943, 0.6349], ["Nb", 0.8049, 0.4504, 0.9334], ["O", 0.8099, 0.8953, 0.7541], ["O", 0.4919, 0.9969, 0.6352], ["O", 0.1629, 0.8177, 0.8729], ["O", 0.7845, 0.3068, 0.9087], ["O", 0.156, 0.8208, 0.6351], ["La", 0.8829, 0.0864, 0.9287], ["O", 0.6154, 0.0231, 0.7474], ["O", 0.8298, 0.5841, 0.6896], ["O", 0.9754, 0.6048, 0.9163], ["O", 0.8295, 0.1582, 0.6366], ["O", 0.4949, 0.5065, 0.6344], ["O", 0.3482, 0.0954, 0.7656], ["La", 0.3572, 0.8526, 0.6717], ["Nb", 0.8418, 0.3672, 0.7758], ["O", 0.7562, 0.2636, 0.8089], ["O", 0.1827, 0.3539, 0.9635], ["O", 0.8272, 0.6691, 0.963], ["La", 0.7135, 0.2105, 0.8599], ["O", 0.6223, 0.9789, 0.6908], ["O", 0.4219, 0.6699, 0.6889], ["La", 0.0923, 0.649, 0.8321], ["O", 0.2822, 0.821, 0.7297], ["La", 0.3304, 0.3964, 0.7346], ["Nb", 0.4966, 0.8558, 0.9345], ["O", 0.975, 0.9834, 0.6365], ["O", 0.6388, 0.9805, 0.9085], ["O", 0.2337, 0.0888, 0.9042], ["O", 0.8242, 0.8238, 0.9105], ["O", 0.5621, 0.5799, 0.7423], ["La", 0.1675, 0.5528, 0.93], ["O", 0.5046, 0.9855, 0.9642], ["O", 0.3106, 0.4949, 0.8785], ["O", 0.1716, 0.8142, 0.9657], ["O", 0.5153, 0.679, 0.9187], ["O", 0.4264, 0.0807, 0.7056], ["O", 0.1314, 0.031, 0.8436], ["O", 0.6659, 0.8413, 0.6355], ["Nb", 0.3975, 0.5358, 0.8417], ["O", 0.0997, 0.8749, 0.688], ["O", 0.0101, 0.4235, 0.8609], ["O", 0.7602, 0.5128, 0.788], ["La", 0.0639, 0.8529, 0.9308], ["O", 0.1806, 0.3481, 0.6369], ["O", 0.9665, 0.5496, 0.7436], ["Nb", 0.7678, 0.9568, 0.6701], ["La", 0.5553, 0.7922, 0.7329], ["O", 0.3495, 0.6773, 0.9644], ["O", 0.7004, 0.4179, 0.8509], ["La", 0.2982, 0.1824, 0.8065], ["O", 0.5175, 0.5158, 0.9643], ["O", 0.102, 0.1485, 0.7771], ["O", 0.6649, 0.5062, 0.9174], ["O", 0.3331, 0.1689, 0.9643], ["O", 0.3551, 0.1831, 0.6364], ["O", 0.7518, 0.8149, 0.6943], ["La", 0.1612, 0.1262, 0.6694], ["Nb", 0.1617, 0.6643, 0.757], ["O", 0.9369, 0.114, 0.6857], ["Nb", 0.9032, 0.0684, 0.7744], ["Nb", 0.6723, 0.675, 0.9346], ["O", 0.9102, 0.1318, 0.8686]]}, "definitions": "The barrier for holes is the channel's valence edge less the insulator's, and that for electrons is the insulator's conduction edge less the channel's. By our own rule, the glass's valence edge passes over one filled level for every 20 anions, which in oxides usually puts it 0.2 to 0.7 eV under the highest, and with nitrogen can put it further. Its conduction edge passes over up to as many empty levels that are spread over fewer than ten atoms.", "run_times": ["r²SCAN and HSE06 on the channel's crystal (8 atoms): 8 s on 16 vCPUs (Intel Xeon).", "melt, quench and vibrations of the glass with PET-MAD, 6 runs (96 atoms): 1,830 to 2,358 s each on 4 vCPUs (AMD EPYC).", "r²SCAN relaxation of the glass in the DFT code, 6 runs (96 atoms): 200 to 916 s each on 16 vCPUs (AMD EPYC).", "levels of the glass in the DFT code, once with HSE06 and twice with dielectric-dependent PBE0, 6 runs (96 atoms): 263 to 400 s each on 16 vCPUs (AMD EPYC, Intel Xeon).", "melt and quench of the insulator on the channel with PET-MAD, 10 runs (270 atoms): 565 to 1,582 s each on 16 vCPUs (AMD EPYC, Intel Xeon).", "r²SCAN relaxation of the stack in the DFT code, 10 runs (366 atoms): 284 to 599 s each on 16 vCPUs (AMD EPYC, Intel Xeon)."]}